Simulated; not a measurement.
{"formula": "Y6MgRu5", "space_group": "Immm", "property": "Bader charges", "method": {"name": "r²SCAN, with Bader's analysis of the density", "program": "our DFT code", "known_error": "In our tests on over 100 crystals, our DFT code's and VASP's mean charges of an element differed by 0.01 e in the median, and by about 0.3 e at most, in perchlorates, where our DFT code's match a calculation with all the electrons."}, "notes": ["Sites are numbered by element in the order of the structure's list, and are given only where an element's atoms differ by 0.05 e or more.", "A Bader charge is not an oxidation state: in a salt it's usually smaller, and in an alloy it also counts how the atoms share the space.", "Our own script averages the atoms' charges, and gives any maximum of the density on a bond between two like atoms of a non-metal or metalloid to those atoms.", "Electrons between the atoms, as in an electride, count as an atom's unless the density has a maximum there."], "structure": {"cell": {"a": 4.876, "b": 6.925, "c": 14.526}, "sites": [["Y", "4g", 0, 0.2673, 0], ["Y", "8l", 0, 0.2413, 0.3268], ["Mg", "2b", 0, 0.5, 0.5], ["Ru", "2c", 0.5, 0.5, 0], ["Ru", "4i", 0, 0, 0.1614], ["Ru", "4j", 0.5, 0, 0.3333]], "relaxed_in": "r²SCAN", "starting_structure": "a calculated one from the Alexandria database"}, "values": {"mean_charges_e": {"Y": 1.45, "Mg": 1.03, "Ru": -1.94}, "charges_of_unlike_sites_e": {"Y1": 1.41, "Y2": 1.47, "Ru1": -2.12, "Ru2": -2.2, "Ru3": -1.6}, "mean_basin_volumes_Å3": {"Y": 15.3, "Mg": 10.0, "Ru": 28.7}}, "ground_state": {"method": "r²SCAN", "program": "our DFT code", "energy_above_hull_meV_per_atom": 31, "magnetic_order": "none"}, "run_times": {"this_property": ["Our DFT code, r²SCAN single point with Bader charges (12 atoms, 360 k-points): 13 s on 16 vCPUs (AMD EPYC)."]}}